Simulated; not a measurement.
{"fragment": "PO", "formula": "PO", "face": "δ-Ni₂Si(100)", "about": "Part of a survey of atoms and small clusters of C, B, Si and P, some with N or O, which a precursor or co-reactant might leave in the thermal atomic layer deposition of Ni2Si on itself. The slab was cut from the crystal at rev-vdW-DF2's lattice (a = 5.016, b = 3.715, c = 7.040 Å), and is 6.9 Å thick, with its lowest 44% of atoms held and Ni outermost. In rev-vdW-DF2 it had the lowest surface energy, by only 1 to 3%, of 57 endings of 9 low-index faces that aren't polar, each in its smallest cell, at chemical potentials midway between those of the film's equilibria with its two neighbouring solids. In rev-vdW-DF2's tests of this slab with Cl, CO and an adatom, a finer k-mesh than the energies' moved an energy of adsorption by up to 0.007 eV (0.5%), a wider cell (where the site was the same) by 0.009 eV (0.7%), and more held layers by 0.07 eV (5.0%), where the percentages are of those energies' mean size. The film is taken to be this form of the crystal, though it may grow in another, or be amorphous.", "method": "Plane-wave PAW DFT. rev-vdW-DF2 made the structures and vibrations, from starts that learned potentials proposed, and r²SCAN+rVV10, optB88-vdW and RPBE are single points on those structures. optB88-vdW is close kin to rev-vdW-DF2, so their agreement shows little, and RPBE has no dispersion, so it binds large fragments too weakly. A star marks what is adsorbed. Each fragment is alone in its cell on a clean face, where a film that grows is crowded and rough. Energies are electronic, with no zero-point energy unless they say so. The slab is Ni48Si24, with its lowest 32 atoms held, in a cell of 1.05 nm² by 22.5 Å, with a dipole correction. Its k-mesh is 2×2 shifted for structures and 3×3 for energies, which are extrapolated from a Gaussian smearing of 0.2 eV. Each energy had a search for lower electronic states. rev-vdW-DF2's also tested for a magnet, and the other methods have spin only where it found one. Free molecules and solids were relaxed in rev-vdW-DF2 too, in cells and meshes of their own, and each method has one cutoff for them and the slab. Atoms count as bonded within 1.22 times the sum of their covalent radii plus 0.1 Å, and hollows of different stacking aren't told apart. Wavenumbers are with the slab held still, so by the reduced mass the stretch of a bond to one of its atoms is too low, by up to about half where that atom is much the lighter.", "search": "The learned potential PET-MAD relaxed 40 starts, which were made by docking it at random sites. It then tried 16 changes to the lowest. Another learned potential relaxed 48 more starts. DFT relaxed 5 of the proposed structures.", "known_errors": ["Against 9 binding energies of H, O and small molecules on Ru, Rh and Ir, derived from measurements, the mean absolute error was 0.33 eV (29% of the mean size) in rev-vdW-DF2, 0.49 (43%) in r²SCAN+rVV10, 0.33 (29%) in optB88-vdW and 0.29 (25%) in RPBE. In rev-vdW-DF2, all of them were too strong. RPBE's error is mostly that of NH₃ and two alkanes, which it binds too weakly or not at all. In rev-vdW-DF2, 7 differences between them of over 0.2 eV (0.61 on average) were 25% off, and 100% had the right sign. So rev-vdW-DF2 missed our pass mark (0.2 eV and 25%, with differences under 50% off and 85% right in sign). Trends between faces are barely tested. No measured case had a halogen, a precursor or a large ligand, or was on Mo or a compound.", "No measured case had B, Si, P, a bare cluster or a C–C scission, and the error in an energy of formation grows with each atom.", "A random 75 early fragments were searched again, about three times as hard and from another seed. In rev-vdW-DF2 that found a state over 0.1 eV lower (3% of a mean formation energy) in 6 of them, by at most 0.8 eV. The larger ones among them had had about 50 to 65 starts on PET-MAD, where later ones have 112."], "formation_energy_eV": {"reaction": "H2O(g) + PH3(g) → PO* + 2.5 H2(g)", "rev-vdW-DF2": -1.05, "r²SCAN+rVV10": -1.11, "optB88-vdW": -1.01, "RPBE": -0.29, "range": "0.82 eV, 95% of their mean size (0.10 eV without RPBE)", "signs": "agree"}, "in_rev-vdW-DF2": {"bonded": "O to 1 Ni and 1 Si; P to 3 Ni and 1 Si", "bonds_to_the_slab_Å": {"O1–Si(s)": [1.77], "O1–Ni(s)": [2.07], "P2–Ni(s)": [2.18, 2.19, 2.75], "P2–Si(s)": [2.62]}, "own_bonds_Å": {"O1–P2": 1.78}, "bader_charge_e": -0.9, "bader_charges_e": {"O1": -1.36, "P2": 0.47}, "work_function_eV": {"clean": 4.95, "with_it": 5.08}, "d_band_centre_of_the_bonded_atoms_when_clean_eV": -1.52, "largest_move_of_a_slab_atom_Å": 0.2, "wavenumbers_cm-1": "158 218 239 287 418 473", "poses_and_their_eV_above_it_on_the_structures_mesh": [["O to 1 Ni and 1 Si; P to 3 Ni and 1 Si", 0.0], ["P to 2 Ni and 1 Si", 0.05], ["O to 2 Ni; P to 4 Ni and 1 Si", 0.13]], "structure_Å": "O1 0.00 0.00 1.00; P2 0.03 1.76 1.23; Si(s) -0.12 -0.77 -0.59; Ni(s) 1.64 0.85 0.07; Ni(s) -0.44 1.41 -1.47; Si(s) 1.10 3.03 -0.80; Ni(s) -1.14 3.19 0.05"}, "run_times": ["a search for a fragment's poses with the learned potential PET-MAD (74 atoms): 148 s on 16 vCPUs (Intel Xeon).", "relaxations with a learned potential, and not DFT (74 atoms): 6 s on one shared H100.", "rev-vdW-DF2 relaxation of a slab, 6 runs (72 to 74 atoms): 23 to 109 s each on 16 vCPUs (AMD EPYC, Intel Xeon).", "rev-vdW-DF2 single point on a slab, with a search for lower electronic states, 4 runs (72 to 74 atoms): 21 to 411 s each on 16 vCPUs (AMD EPYC, Intel Xeon).", "r²SCAN+rVV10 single point on a slab, with a search for lower electronic states, 2 runs (72 to 74 atoms): 89 to 358 s each on 16 vCPUs (AMD EPYC, Intel Xeon).", "optB88-vdW single point on a slab, with a search for lower electronic states, 2 runs (72 to 74 atoms): 32 to 70 s each on 16 vCPUs (AMD EPYC, Intel Xeon).", "RPBE single point on a slab, with a search for lower electronic states, 2 runs (72 to 74 atoms): 26 to 31 s each on 16 vCPUs (AMD EPYC).", "rev-vdW-DF2 force constants of an adsorbate by finite differences in the DFT code (74 atoms): 121 s on 16 vCPUs (AMD EPYC)."]}